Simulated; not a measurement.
{"material": "amorphous Ge₃₇Ti₃₂Nb₃₁ oxide", "family": "optical oxide films and glasses", "design": {"base": "Ge", "second": "Nb", "second_percent": 31, "third": "Ti", "third_percent": 32, "fourth": null, "fourth_percent": 0}, "nominal_atomic_percent": {"Ge": 11.73, "Nb": 9.83, "O": 68.3, "Ti": 10.14}, "method": "One cell of this glass, which learned potentials quenched from the melt and DFT then relaxed. One cell's values scatter about the glass's. Springs kept the hot anions from pairing. So fast a quench leaves more disorder than a real glass has, and the composition may really crystallise or unmix. VASP then calculated the cells in r²SCAN+rVV10 at one k-point, without spin. A cell counts as relaxed if no force is over 0.15 eV/Å. A learned potential proposes how the ions follow a strain or a field, and directions in which it slides are pinned. That can leave one cell's modulus a fifth too high. The moduli are Voigt's averages, an upper bound. Neighbours are counted within 1.32 times the cation's usual distance to its three nearest anions, and their means are over the cations. The mean bond length averages each kind of bond's median. The formation energy is from the elements' crystals and molecules, whose runs had their own cutoff and k-meshes, with no correction. The electrons' responses are plain r²SCAN's. The spectrum is of independent electrons on a finer mesh, with the empty bands raised by HSE06's shift. Tauc's line is fitted where α is 30,000 to 200,000 per cm, and no gap is given where it ends well below the cells' lowest transitions. The index is at 633 nm, from ε∞ in a finite field, with that spectrum's dispersion.", "check_against_measurements": {"summary": "Against measurements on dense films and bulk glasses of oxides and oxynitrides, this method's mean error, and its root-mean-square error in a change, were: density 1% low and 5% (45 cases); Young's modulus 18% low and 21% (29 cases); index 1% high and 3% (34 cases); dielectric constant κ 3% low and 37% (76 cases); Tauc gap 13% low and 23% (31 cases, and 1 with no value). Over amorphous materials of all sorts, they were 1% high and 2% for 50 bond lengths, and 1% high and 13% for 53 coordination numbers. No formation energy or thermal conductivity was compared.", "properties": {"density": {"bar": "met", "least_change_taken_as_resolved": "12%"}, "Young's modulus": {"bar": "missed, with an error in a change of 21% (23% among films), against a bar of 11% and 64% for predicting no change", "least_change_taken_as_resolved": "26%"}, "refractive index": {"bar": "missed, with an error in a change of 4.1% among films, against a bar of 3.5% and 19% for predicting no change", "least_change_taken_as_resolved": "7%"}, "dielectric constant κ": {"bar": "missed, with an error in a change of 37% (45% among films), against a bar of 15% and 90% for predicting no change", "least_change_taken_as_resolved": "57%"}, "Tauc gap": {"bar": "missed, with an error in a change of 23%, against a bar of 9% and 39% for predicting no change", "least_change_taken_as_resolved": "26%"}, "mean bond length": {"bar": "missed, with an error in a change of 2.7% among films, against a bar of 2% and 22% for predicting no change", "least_change_taken_as_resolved": "4%"}, "mean coordination number": {"bar": "missed, with an error in a change of 13% (15% among films), against a bar of 10% and 69% for predicting no change", "least_change_taken_as_resolved": "17%"}}}, "atoms_in_the_cell": {"Ge": 11, "Nb": 10, "O": 67, "Ti": 10}, "density_g_per_cm3": 3.728, "youngs_modulus_gpa": 55.12, "mean_coordination": 4.839, "mean_bond_length_angstrom": 1.863, "formation_energy_ev_per_atom": -2.575, "bulk_modulus_gpa": 38.28, "shear_modulus_gpa": 21.873, "failures": [], "structure_from_the_learned_potential": {"cubic_cell_side_angstrom": 11.442, "positions_angstrom": {"Ge": [[2.687, 1.307, 5.12], [10.726, 10.657, 10.891], [8.883, 3.787, 1.648], [3.5, 0.753, 11.338], [7.543, 11.41, 3.887], [2.84, 7.275, 9.031], [1.067, 3.504, 3.691], [5.26, 4.132, 9.997], [5.518, 8.5, 9.312], [1.092, 8.071, 11.408], [2.288, 4.227, 10.13]], "Nb": [[7.768, 10.253, 0.771], [10.433, 9.585, 7.833], [3.727, 3.308, 7.368], [4.008, 11.189, 7.948], [4.108, 8.881, 1.018], [9.646, 4.522, 7.685], [7.968, 8.627, 5.839], [4.483, 9.968, 4.659], [10.795, 6.349, 4.972], [8.187, 3.521, 4.913]], "O": [[4.884, 4.201, 2.298], [7.248, 3.417, 1.129], [0.37, 9.503, 6.587], [3.396, 10.58, 0.615], [2.905, 1.39, 6.893], [7.673, 7.529, 4.117], [9.938, 8.037, 8.732], [5.902, 5.422, 10.946], [9.017, 3.051, 6.601], [0.236, 9.53, 0.38], [8.326, 10.096, 4.62], [4.135, 2.202, 4.505], [7.633, 1.375, 4.978], [5.357, 2.181, 7.044], [2.008, 1.55, 0.256], [1.226, 2.205, 4.87], [8.205, 5.6, 8.038], [2.59, 4.301, 3.446], [4.941, 1.391, 0.639], [8.107, 0.001, 2.25], [10.91, 5.482, 6.794], [4.923, 6.064, 4.31], [10.829, 0.775, 0.178], [3.491, 4.299, 5.934], [11.082, 10.76, 9.168], [2.413, 8.037, 1.135], [3.623, 0.706, 9.574], [1.954, 7.082, 7.54], [11.363, 4.687, 4.2], [1.79, 8.448, 9.837], [5.018, 7.064, 1.709], [6.351, 2.775, 9.955], [10.036, 3.359, 0.404], [3.774, 3.547, 10.789], [6.281, 3.522, 4.834], [5.391, 10.157, 8.758], [9.118, 9.967, 10.885], [4.819, 4.512, 8.365], [7.065, 5.968, 2.491], [5.776, 0.045, 3.905], [4.986, 11.253, 6.203], [0.126, 6.616, 11.411], [9.029, 6.214, 10.455], [7.03, 8.069, 10.029], [2.814, 9.947, 7.623], [2.196, 3.6, 8.495], [8.988, 3.071, 3.241], [10.264, 7.162, 3.36], [8.809, 5.207, 5.019], [9.376, 5.482, 1.489], [2.697, 5.923, 10.119], [4.455, 7.494, 8.337], [8.893, 10.116, 7.077], [2.904, 11.185, 4.439], [0.464, 2.667, 2.294], [8.374, 8.561, 1.621], [7.289, 8.024, 7.466], [5.932, 8.774, 5.151], [4.416, 8.31, 10.719], [6.034, 9.77, 0.717], [0.928, 7.272, 5.111], [0.872, 3.946, 11.082], [10.371, 4.295, 9.341], [3.286, 8.707, 5.323], [7.538, 0.542, 11.23], [4.692, 9.074, 2.963], [9.608, 7.738, 5.913]], "Ti": [[4.306, 4.283, 4.019], [5.736, 1.589, 5.38], [6.575, 1.952, 0.109], [0.367, 2.287, 0.555], [10.393, 5.252, 11.087], [1.807, 8.371, 6.314], [5.822, 7.371, 3.557], [8.679, 7.061, 2.514], [8.317, 7.198, 9.051], [5.782, 5.417, 1.338]]}}, "structure_relaxed_by_dft": {"cubic_cell_side_angstrom": 11.345, "positions_angstrom": {"Ge": [[2.569, 1.288, 5.044], [10.673, 10.493, 10.777], [8.854, 3.747, 1.738], [3.531, 0.739, 11.242], [7.458, 11.344, 3.802], [2.982, 7.373, 9.097], [0.999, 3.527, 3.653], [5.253, 4.082, 9.874], [5.709, 8.402, 8.714], [1.106, 7.996, 0.019], [2.297, 4.261, 10.068]], "Nb": [[7.711, 10.163, 0.704], [10.302, 9.369, 7.723], [3.625, 3.292, 7.281], [3.991, 11.17, 7.85], [4.17, 8.722, 0.795], [9.481, 4.515, 7.662], [7.837, 8.623, 5.788], [4.337, 9.882, 4.475], [10.727, 6.347, 5.056], [8.042, 3.488, 4.979]], "O": [[4.859, 4.167, 2.239], [7.224, 3.449, 1.128], [0.365, 9.409, 6.515], [3.391, 10.435, 0.501], [2.775, 1.373, 6.812], [7.648, 7.421, 4.147], [9.881, 7.865, 8.755], [5.942, 5.37, 10.796], [8.808, 2.994, 6.687], [0.201, 9.416, 0.499], [8.258, 10.033, 4.553], [4.025, 2.172, 4.42], [7.509, 1.349, 4.975], [5.205, 2.061, 7.022], [2.054, 1.544, 0.331], [1.128, 2.227, 4.837], [8.055, 5.612, 8.105], [2.529, 4.295, 3.352], [4.995, 1.354, 0.63], [8.041, 0.064, 2.171], [10.82, 5.46, 6.85], [4.866, 6.057, 4.193], [10.759, 0.741, 0.094], [3.413, 4.296, 5.843], [10.994, 10.54, 9.049], [2.485, 7.893, 1.11], [3.621, 0.781, 9.476], [1.941, 7.1, 7.635], [11.199, 4.697, 4.192], [1.712, 8.442, 9.791], [5.16, 7.024, 1.565], [6.354, 2.727, 9.844], [9.932, 3.274, 0.433], [3.773, 3.509, 10.69], [6.142, 3.511, 4.827], [5.406, 10.141, 8.56], [9.065, 9.766, 10.781], [4.792, 4.452, 8.243], [7.111, 5.853, 2.512], [5.693, 0.074, 3.769], [4.863, 11.157, 6.029], [0.151, 6.53, 0.022], [8.898, 6.106, 10.647], [6.938, 8.039, 9.927], [2.816, 9.88, 7.563], [2.138, 3.608, 8.44], [8.885, 3.027, 3.326], [10.182, 7.232, 3.459], [8.696, 5.154, 5.192], [9.494, 5.394, 1.653], [2.759, 5.933, 10.103], [4.427, 7.421, 8.027], [8.736, 10.013, 7.062], [2.766, 11.08, 4.31], [0.382, 2.649, 2.286], [8.213, 8.52, 1.686], [6.96, 8.068, 7.383], [5.899, 8.768, 4.981], [4.311, 8.191, 10.344], [5.974, 9.686, 0.576], [0.976, 7.173, 5.171], [0.865, 3.912, 11.004], [10.205, 4.293, 9.323], [3.29, 8.586, 5.247], [7.576, 0.525, 11.035], [4.606, 8.973, 2.833], [9.507, 7.734, 6.02]], "Ti": [[4.243, 4.269, 3.956], [5.601, 1.532, 5.315], [6.619, 1.928, 0.09], [0.393, 2.226, 0.551], [10.384, 5.129, 11.096], [1.868, 8.324, 6.382], [5.813, 7.34, 3.467], [8.67, 7.014, 2.539], [8.309, 7.052, 9.265], [5.867, 5.305, 1.295]]}}, "run_times": ["melt and quench on the learned potential PET-MAD-S 1.6 (with VASP's single points, to correct its pressure), 6 runs (98 to 104 atoms): 8,694 to 11,466 s each on 4 vCPUs (AMD EPYC).", "r²SCAN+rVV10 relaxation in VASP, 6 runs (98 to 104 atoms): 899 to 6,023 s each on 16 vCPUs (AMD EPYC, Intel Xeon).", "r²SCAN response to a field in VASP, 4 runs (101 to 104 atoms): 2,664 to 3,203 s each on 16 vCPUs (AMD EPYC, Intel Xeon).", "r²SCAN+rVV10 force constants in VASP, 4 runs (101 to 104 atoms): 1,159 to 2,126 s each on 16 vCPUs (AMD EPYC, Intel Xeon).", "r²SCAN+rVV10 elastic constants in VASP, 6 runs (98 to 104 atoms): 1,957 to 3,072 s each on 16 vCPUs (AMD EPYC, Intel Xeon).", "HSE06 levels in VASP, 4 runs (101 to 104 atoms): 218 to 380 s each on 16 vCPUs (AMD EPYC).", "r²SCAN optical spectrum in VASP, 4 runs (101 to 104 atoms): 749 to 1,413 s each on 16 vCPUs (AMD EPYC, Intel Xeon).", "r²SCAN response to a field in VASP (again, by damped steps, as the Born charges had missed their sum rule) (101 atoms): 2,934 s on 16 vCPUs (Intel Xeon)."]}